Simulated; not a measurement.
{"formula": "ScHfTa2C4", "space_group": "P2/m", "property": "orbital make-up of the electronic states", "method": {"name": "r²SCAN, with Löwdin's projections of the states", "program": "our DFT code", "known_error": "In our tests on 61 crystals, our DFT code and VASP agreed within 0.05 eV on a centre and 1 point on a share nine times in ten, but another choice of orbitals often changes a share by 10 to 60% of itself, and typically moves a centre by 0.1 eV, or by 0.3 for an early metal's d and 0.7 for a metal's p."}, "notes": ["Our DFT code projects the states on free atoms' orbitals, made orthogonal by Löwdin's method, and our own script averages over energy, so counts and shares are approximate.", "A shell's centre is the mean energy of the middle 80% of its filled states, over all its element's atoms, and its marks are the means around their 10% and 90% points. Its count includes its share of the bonds, so a formally empty shell has one too.", "Energies are from the Fermi level, and states are counted down to −17 eV. A shell may have gaps between its marks, so its centre is a mean and needn't be a level. Weight in a distant band can pull a mark far out, and the centre too.", "Densities of states are of both spins, and are converged to about 5%, except beside narrow peaks and in dips. Those at the Fermi level are averaged over about 0.1 eV, so beside a steep edge they take in its tail.", "The rest of the states lies in shells that aren't named, such as most elements' outer s, or in no orbital, as between the atoms. Most metals' empty p shells aren't projected on, so their neighbours' counts and shares take in part of that weight.", "The d shell of Sc is wide enough to take in part of the neighbours' states, so its weight in the filled states and at the Fermi level can be too high.", "These states are calculated without spin–orbit coupling, which would split Hf 5d and Ta 5d."], "values": {"filled_shells": {"Sc 3d": {"electrons_per_atom": 1.8, "centre_eV": null, "lower_mark_eV": null, "upper_mark_eV": -1.4}, "Hf 5d": {"electrons_per_atom": 2.8, "centre_eV": null, "lower_mark_eV": null, "upper_mark_eV": -1.8}, "Ta 5d": {"electrons_per_atom": 3.6, "centre_eV": null, "lower_mark_eV": null, "upper_mark_eV": -2.0}, "C 2p": {"electrons_per_atom": 3.4, "centre_eV": -3.71, "lower_mark_eV": -5.8, "upper_mark_eV": -1.6}}, "states_at_the_fermi_level_per_eV_per_atom": 0.19, "mean_states_per_eV_per_atom_in_ranges_from_the_fermi_level": {"−1.5 to 0 eV": 0.16, "−0.3 to 0 eV": 0.18, "0 to 0.3 eV": 0.22, "0 to 1.5 eV": 0.27}, "shares_at_the_fermi_level_percent": {"Ta 5d": 37, "C 2p": 37, "Hf 5d": 12, "Sc 3d": 10, "the rest": 4}, "states_at_the_fermi_level_per_eV_per_atom_of_its_element": {"Sc 3d": 0.15, "Hf 5d": 0.19, "Ta 5d": 0.27, "C 2p": 0.14}}, "structure": {"cell": {"a": 5.54, "b": 3.201, "c": 5.585, "beta": 109.22}, "sites": [["Sc", "1a", 0, 0, 0], ["Hf", "1e", 0.5, 0.5, 0], ["Ta", "1f", 0, 0.5, 0.5], ["Ta", "1g", 0.5, 0, 0.5], ["C", "2m", 0.2475, 0, 0.739], ["C", "2n", 0.2561, 0.5, 0.2637]], "relaxed_in": "r²SCAN", "starting_structure": "a calculated one from the Alexandria database"}, "ground_state": {"method": "r²SCAN", "program": "our DFT code", "energy_above_hull_meV_per_atom": 0, "magnetic_order": "none"}, "notes_on_the_results": {"notes": ["Part of Sc 3d lies far down, among the s bands, which pull its lower mark down to −9.6 eV, and can pull its centre too, which comes out at −3.58 eV, so neither is given as a value.", "Part of Hf 5d lies far down, among the s bands, which pull its lower mark down to −11.2 eV, and can pull its centre too, which comes out at −4.51 eV, so neither is given as a value.", "Part of Ta 5d lies far down, among the s bands, which pull its lower mark down to −10.7 eV, and can pull its centre too, which comes out at −4.69 eV, so neither is given as a value.", "Within 1.5 eV of the Fermi level the density of states, per eV and atom and averaged over about 0.1 eV, is highest (0.30) at +1.15 eV. Within 1.5 eV of the Fermi level it is lowest (0.12) at −1.00 eV."]}, "run_times": {"this_property": ["Our DFT code, r²SCAN single point with density of states (8 atoms, 539 k-points, 3,380-point k-mesh for the density of states): 21 s on 16 vCPUs (AMD EPYC)."]}}